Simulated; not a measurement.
{"formula": "Hf2TiAuC", "space_group": "P4/mmm", "property": "plasma frequency and Fermi velocity", "method": {"name": "r²SCAN", "program": "The DFT code and BoltzTraP2 26.3.1", "known_error": "In our tests on 28 metals, its plasma frequencies missed the measured ones by 13% in the median and were mostly too high, most of all in the magnets Fe and FeSn, at 1.7 and 2.6 times the measured."}, "notes": ["BoltzTraP2 interpolated the bands from 231 irreducible k-points. The sums over the Fermi surface are at 300 K, without spin–orbit coupling. The plasma frequency is Drude's, unscreened. All electrons are taken to have one mean free path λ, which isn't calculated. Correlations that make electrons heavier are left out."], "structure": {"cell": {"a": 4.436, "c": 4.191}, "sites": [["Hf", "2e", 0, 0.5, 0.5], ["Ti", "1a", 0, 0, 0], ["Au", "1c", 0.5, 0.5, 0], ["C", "1b", 0, 0, 0.5]], "relaxed_in": "r²SCAN", "starting_structure": "a calculated one from the Alexandria database"}, "values": {"plasma_frequency_eV": 3.0, "rms_fermi_velocity_1e5_m_per_s": 3.96, "resistivity_times_mean_free_path_1e-16_ohm_m2": 23.0, "lowest_plasma_frequency_eV": 2.85, "highest_plasma_frequency_eV": 3.29, "resistivity_times_mean_free_path_along_best_axis_1e-16_ohm_m2": 17.4, "resistivity_times_mean_free_path_along_worst_axis_1e-16_ohm_m2": 27.3}, "ground_state": {"method": "r²SCAN", "program": "dft", "energy_above_hull_meV_per_atom": 64, "magnetic_order": "none"}, "notes_on_the_results": {"notes": ["The plasma frequency is 2.85 eV in the ab plane and 3.29 along c, with a root mean square of 3.00. On their own k-mesh, these sums have 0.36 states per eV and atom at the Fermi level.", "The resistivity times λ is 27.3 × 10⁻¹⁶ Ω m² in the ab plane and 17.4 along c, with a harmonic mean of 23.0."]}, "run_times": {"this_property": ["r²SCAN single point with band energies, 3 runs (5 atoms, 588 k-points): from 10 s (bands at 100 k-points) to 21 s (bands at 320 k-points) on 4 vCPUs (AMD EPYC), summing to 43 s.", "BoltzTraP2, band interpolation and Boltzmann transport, 2 runs (5 atoms): 6 s (3 bands, 231 irreducible k-points) and 7 s (5 bands, 100 irreducible k-points) on 4 vCPUs (AMD EPYC).", "Together these used 3.7 vCPU-minutes."]}}